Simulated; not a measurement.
{"formula": "Sm2(CN2)3", "space_group": "C2/m", "property": "surface energy and band edges", "of": {"face": "(0 1 0)", "termination": "Sm2C3N6, with Sm2C3N6 at 1.95 Å beneath it as cut"}, "method": {"name": "r²SCAN on a slab, with HSE06 for the band edges that are marked so", "program": "our DFT code", "known_error": "In our tests on ten faces, ionisation energies were on average 0.4 eV off in HSE06 and 0.8 in r²SCAN, and up to 1.1 and 1.7 too low (MgO), and seven faces' affinities 0.3 and 0.4 eV off on average, and up to 0.9 and 1.2; the surface energy is untested."}, "notes": ["The band edges are the crystal's own, and leave out the face's states in the gap.", "The cut breaks 10.4 Sm–N (2.49 to 2.51 Å) bonds per nm², for the two new faces together.", "The band edges leave out the 4f levels of Sm, which may really lie in the gap and set the ionisation energy or the affinity.", "The slab is bare and stoichiometric. A learned potential (PET-OMat) chose its cut and starting positions, from which r²SCAN relaxed it, with its middle held. A reconstruction may have been missed.", "The remaining notes are on the crystal's structure and ground state.", "Sm is calculated as trivalent, with its 4f electrons held in the core, so their moment and levels are left out. Its PAW file is pslibrary's, regenerated with an added f projector that was set by agreement with VASP.", "Sm's empty 4f level may really lie below the conduction band, and narrow the gap.", "The gap in r²SCAN is usually too narrow, unless a real 4f level lies inside it."], "caution": "The crystal's structure or ground state is in some doubt; see the notes after the results.", "values": {"surface_energy_J_per_m2": 0.82, "ionisation_energy_eV": 5.51, "electron_affinity_eV": 2.72, "ionisation_energy_hse06_eV": 5.99, "electron_affinity_hse06_eV": 2.42, "gap_at_face_eV": 2.3, "filled_surface_states_above_valence_top_eV": 0.36, "empty_surface_states_below_conduction_bottom_eV": 0.13, "tensile_surface_stress_averaged_over_directions_N_per_m": 0.0, "outer_atoms_move_out_from_slab_middle_A": {"C": {"least": -0.06, "greatest": 0.4}, "Sm": -0.17, "N": {"least": -0.14, "greatest": 0.41}}}, "structure": {"cell": {"a": 14.609, "b": 3.891, "c": 5.284, "beta": 96.07}, "sites": [["Sm", "4i", 0.1345, 0, 0.5722], ["C", "2a", 0, 0, 0], ["C", "4i", 0.3281, 0, 0.9048], ["N", "4i", 0.0114, 0, 0.2327], ["N", "4i", 0.3104, 0, 0.67], ["N", "4i", 0.3426, 0, 0.1345]], "relaxed_in": "r²SCAN", "starting_structure": "a calculated one from the Materials Project", "slab": {"atoms": 99, "thickness_A": 17.5, "surface_cell": {"a": 5.28, "b": 14.61, "gamma": 96.1}}}, "ground_state": {"method": "r²SCAN", "program": "our DFT code", "energy_above_hull_meV_per_atom": 0, "magnetic_order_without_4f_moments": "none"}, "notes_on_the_results": {"notes": ["The remaining notes are on the crystal's structure and ground state.", "Learned potentials relaxed some other structures of this formula and put them higher, and DFT didn't calculate them, so one may still be lower."]}, "run_times": {"this_property": ["The learned potential PET-OMat, first guess at the structure, which DFT may not use (11 atoms): 11 s on 4 vCPUs (AMD EPYC).", "The learned potential PET-OMat, screening and relaxations of candidate slabs, 3 runs (at most 128 atoms): from 1.7 min (1 face) to 5.5 min (14 faces) on 16 vCPUs (AMD EPYC), summing to 9.1 min.", "Our DFT code, r²SCAN relaxation in a fixed cell (22 atoms, 20 k-points, cell with vacuum, 5 steps): 20 s on 4 vCPUs (AMD EPYC 9R45).", "Our DFT code, r²SCAN relaxation in a fixed cell, 5 runs (cell with vacuum): from 13 s (33 atoms, 20 k-points, 4 steps) to 41 s (66 atoms, 8 k-points, 7 steps) on 16 vCPUs, summing to 2.4 min.", "Our DFT code, r²SCAN single point, 7 runs: from 8 s (11 atoms, 96 k-points) to 22 s (66 atoms, 3 k-points, cell with vacuum) on 4 vCPUs, summing to 92 s.", "Our DFT code, r²SCAN single point, 5 runs (cell with vacuum): from 10 s (33 atoms, 24 k-points) to 21 s (66 atoms, 8 k-points) on 16 vCPUs, summing to 77 s.", "Our DFT code, r²SCAN single point with band energies, 3 runs (cell with vacuum): from 24 s (33 atoms, 24 k-points, bands at 33 k-points) to 59 s (99 atoms, 8 k-points, bands at 22 k-points) on 16 vCPUs (AMD EPYC), summing to 1.9 min.", "Our DFT code, r²SCAN single point with band energies, 2 runs (11 atoms, bands at 1 k-point): 6 s (72 k-points) and 6 s (48 k-points) on 4 vCPUs (AMD EPYC).", "Our DFT code, HSE06 single point with band energies (11 atoms, 72 k-points, bands at 3 k-points): 52 s on 16 vCPUs (AMD EPYC).", "Our DFT code, HSE06 single point, 3 runs (cell with vacuum): from 70 s (22 atoms, 12 k-points) to 6.8 min (66 atoms, 3 k-points) on 16 vCPUs (AMD EPYC), summing to 12 min.", "Together these used 7.5 vCPU-hours.", "These runs were for 3 cuts of its faces together."]}}